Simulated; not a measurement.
{"formula": "As2TeSe2", "space_group": "C2/m", "property": "point defect", "of": {"defect": "F on Se's site", "site": ["Se", "4i", 0.1373, 0, 0.9653]}, "method": {"name": "r²SCAN+rVV10 supercell at one k-point, searched from several starting structures in PBEsol, corrected for its size, and set against HSE06's band edges, with the energies from a larger supercell of 100 atoms at four k-points", "program": "VASP 6.6.1, with our DFT code for the band edges and the permittivity, and pydefect 0.10.1 for the correction", "known_error": "Twenty donors' levels were 0.15 eV from measured ones on average, but the seven deeper than 0.1 eV were 0.4 off and the worst 1.4; formation energies were 0.5 eV off for Schottky and Frenkel pairs, nearly all in halides, and a like calculation of neutral oxygen vacancies was 0.8 eV off; those tests had no larger supercell."}, "notes": ["Charges from +1 to −1 were calculated, in a supercell of 50 atoms whose images lie 9.5 Å apart. There, at one mean-value k-point, away from Γ, VASP relaxed twelve defect structures with PBEsol, and then, with r²SCAN+rVV10, the best at each charge that the defect held. A relaxation stops, often at its first step in the second functional, once it is predicted to gain under 4 meV more in the first or 8 meV in the second, and that gain is counted. One that runs out of steps may have up to 50 meV left. The size correction (after Kumagai and Oba) uses a static permittivity of 16 to 173 by axis. Of two sites it is on the one that is lowest at a charge of +1, by 0.09 eV in PBEsol. Its other charges were started only there, and on another site its levels may differ.", "F₂ is taken as no richer than at 1000 K and 1 bar, and all else is at 0 K.", "Only the nearest neighbours are listed, so longer bonds may be left out.", "The remaining notes are on the crystal's structure and ground state.", "Without spin–orbit coupling, a narrow gap in r²SCAN+rVV10 of a compound of Sb, Te, Hg or Tl can be too wide as well as too narrow."], "caution": "Some of these results are doubtful; see the notes after them.", "values": {"host_band_gap_eV": 1.0, "stable_charges": [1, -1], "transition_levels": [{"charges": "+1/-1", "above_valence_band_eV": 0.85, "below_conduction_band_eV": 0.15}], "formation_energy_with_fermi_level_at_valence_band_top_eV": {"+1": 0.33, "-1": 2.02}, "formation_energy_with_fermi_level_in_mid_gap_eV": 0.83, "growth_for_these_energies": {"favours_the_defect": "most", "chemical_potentials_from_elements_at_0_K_eV": {"F": -3.06, "Se": -0.23}, "in_equilibrium_with": ["elemental As", "solid As₂Se₃ from the Materials Project", "solid AsF₃ from the Materials Project"]}}, "structure": {"cell": {"a": 14.327, "b": 3.842, "c": 9.507, "beta": 94.86}, "sites": [["As", "4i", 0.1178, 0, 0.4333], ["As", "4i", 0.2952, 0, 0.8632], ["Te", "4i", 0.4738, 0, 0.7213], ["Se", "4i", 0.1373, 0, 0.9653], ["Se", "4i", 0.2662, 0, 0.3298]], "relaxed_in": "r²SCAN+rVV10", "starting_structure": "a calculated one, made by putting other elements into a structure from the Materials Project or the Crystallography Open Database and relaxing it with the learned potential PET-OMat"}, "ground_state": {"method": "r²SCAN+rVV10", "program": "our DFT code", "energy_above_hull_meV_per_atom": 2, "magnetic_order": "none"}, "notes_on_the_results": {"notes": ["Aligned by the mean electrostatic potential, HSE06's valence-band top lies 0.13 eV below r²SCAN+rVV10's, and its conduction-band bottom 0.15 eV above r²SCAN+rVV10's, whose gap is 0.71 eV with the supercell's settings. These values leave out spin–orbit coupling, which narrows the ground state's gap by 0.06 eV. Unless it is said below, a deep level stays put while those edges move, so its depth changes by that edge's shift.", "With r²SCAN+rVV10, VASP also relaxed the states that the first supercell counted, and that come within 1 eV of being stable, in a larger supercell, of 100 atoms whose images lie 14.3 Å apart, and corrected them likewise. That changed their energies by +0.22 eV at +1 and +0.28 eV at −1. Those relaxations had one k-point, and the energies are from a last single point on a shifted 2×2×2 mesh, which is four k-points. In the first supercell the perfect crystal's atoms relaxed by 0.20 Å (root mean square) from the structure that gives its band edges, and in the larger by only 0.01 Å. So the first move is taken to be an artefact of that cell's one k-point, and those changes include undoing it. The search for the defect's site and structures, and for the charges that it holds, was made in the first cell, so a lower site or state may have been missed, and the bond lengths that are given here are rough. The results include those changes, while the structures and the energy of any state that wasn't run there are the first cell's. Counting from the valence-band top, the first cell alone gave (+1/−1) at 0.82 eV. A still larger cell might move the formation energy by up to as much again, either way.", "The structure changes from the first supercell to the larger, by about 0.3 Å at a charge of −1. That is partly because the crystal's own move is undone. The energy at such a charge is the larger cell's, while any structure that is described for it is the first cell's, which a larger crystal may not have.", "The level (+1/−1) takes more than one electron at once (negative U), and there the charge 0 lies 0.15 eV higher by a hydrogen-like estimate.", "At a charge of +1, it has 3 As at 1.88 to 2.81 Å, where Se had 3 As at 2.54 to 2.65 Å, and lies 0.6 Å off the site. At a charge of −1, it has 1 As at 1.87 Å, where Se had 3 As at 2.54 to 2.65 Å (of which 2 As are now 3.35 to 3.63 Å away), and lies 1.0 Å off the site, and one As atom has moved 0.9 Å towards the defect's site.", "These energies put the crystal 2 meV per atom above its competing phases of other formulas, which is within the functional's error, so it is taken as level with them, which narrows the chemical potentials' range or fixes them.", "At a charge of −1 at least one starting structure didn't settle, or rearranged the whole cell, and is left out."]}, "run_times": {"this_property": ["Our DFT code, r²SCAN single point, 2 runs (10 atoms): 8 s (40 k-points) and 13 s (144 k-points) on 4 vCPUs (AMD EPYC).", "Our DFT code, r²SCAN single point with band energies (10 atoms, 108 k-points, bands at 158 k-points): 12 s on 16 vCPUs (AMD EPYC).", "Our DFT code, r²SCAN single point with band energies, 4 runs (10 atoms): from 11 s (108 k-points, bands at 11 k-points) to 17 s (80 k-points, bands at 4 k-points) on 4 vCPUs (AMD EPYC), summing to 56 s.", "Our DFT code, HSE06 single point with band energies (10 atoms, 60 k-points, bands at 8 k-points): 3.5 min on 16 vCPUs (AMD EPYC).", "Our DFT code, r²SCAN DFPT Γ-point phonons, permittivity and Born charges with their ground state (10 atoms, 108 k-points, further k-points of its own for the field's response): 2.0 min on 16 vCPUs (AMD EPYC).", "Our DFT code, r²SCAN DFPT Γ-point phonons with their ground state (10 atoms, 432 k-points): 2.4 min on 16 vCPUs (AMD EPYC).", "pydefect, finite-size charge corrections, 13 runs: 2 to 4 s each on 4 vCPUs, summing to 36 s.", "Its runs, timed or not, include those on the perfect crystal, and any on an element, but not those behind its hull of competing phases."]}}